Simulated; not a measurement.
{"formula": "HgCr2Se4", "space_group": "Fd-3m", "property": "relaxed structure and ground state", "method": {"name": "PBE+D3", "program": "dft", "in_general": "The crystal is relaxed with density functional theory in a plane-wave PAW code, using PBE+D3, with spin. That is PBE, a GGA functional, with the D3(BJ) correction for dispersion forces. DFT starts from a learned potential's guess (PET-MAD or PET-OMat) where that lies near the starting structure, and from the starting structure too where the guess goes far. A few collinear magnetic orders are tried wherever a moment survives, and the relaxation keeps the starting symmetry unless such an order lowers it. All this is at 0 K, for perfectly ordered crystals, without zero-point energy, spin–orbit coupling or a Hubbard U.", "caveats": ["The ground state's runs didn't search the filling of the open d or f shell, so a state of lower energy, perhaps with a gap, may have been missed."]}, "caution": "Some of these results are doubtful; see the notes after them.", "values": {"volume_Å3_per_atom": 22.02, "density_g_per_cm3": 6.69, "formation_energy_eV_per_atom": -0.486, "band_gap_eV": 0.0, "magnetic_order": "ferromagnetic", "net_spin_moment_μB_per_formula_unit": 5.99, "largest_atomic_spin_moment_μB": 2.8}, "structure": {"origin_choice": 2, "cell": {"a": 10.723}, "sites": [["Hg", "8a", 0.125, 0.125, 0.125], ["Cr", "16d", 0.5, 0.5, 0.5], ["Se", "32e", 0.2659, 0.2659, 0.2659]], "relaxed_in": "PBE+D3", "starting_structure": "a calculated one from the Materials Project", "before_relaxation": {"space_group": "Fd-3m", "origin_choice": 2, "cell": {"a": 10.838}, "sites": [["Hg", "8a", 0.125, 0.125, 0.125], ["Cr", "16d", 0.5, 0.5, 0.5], ["Se", "32e", 0.2655, 0.2655, 0.2655]]}}, "notes_on_the_results": {"notes": ["Relaxed HgCr₂Se₄: space group Fd-3m, 14 atoms in the primitive cell, 22.02 Å³ per atom, 6.69 g/cm³", "Neighbours: Hg has 4 Se at 2.62 Å [HgSe₄ tetrahedron]. Cr has 6 Se at 2.52 Å [CrSe₆ octahedron, angles 82 to 98°]. Se has 3 Cr at 2.52 Å and 1 Hg at 2.62 Å. The shortest Cr–Cr distance is 3.79 Å.", "Formation energy: −0.486 eV per atom, from bcc Hg (space group Im-3m; PBE+D3 puts this form 10 meV per atom lower than α-Hg), antiferromagnetic bcc Cr (space group Im-3m) and trigonal Se (space group P3_121).", "D3's coefficients for Cr aren't steady in this crystal. As its lengths go from 85% to 102%, their change moves D3's energy by 107 meV per atom, by the program s-dftd3. In our tests of HSE06+D3, crystals in which it moved by over 8 meV per atom typically came out 2% larger in volume than in r²SCAN+rVV10, and others 3% smaller. So this cell and its energy may be false.", "Magnetism: ferromagnetic, with a net moment of 5.99 μB per formula unit (μ₀M = 0.453 T). The moments within atomic spheres, whose radii are about 0.4 of each atom's shortest bond and so grow with it, are Cr 2.80, Se −0.07 μB.", "This is the lowest state found from six collinear starts. On the structure relaxed from parallel spins, rougher runs with fewer k-points give the states these energies in meV per Cr, by the share of Cr–Cr pairs that are opposed: parallel, 0; 1/4 at 3.79 Å and half at 6.57 Å, +12.3; 1/3 at 3.79 Å and 2/3 at 6.57 Å, +14.8; 2/3 at 3.79 Å and 1/3 at 6.57 Å, +47. With each relaxed and with the full k-points, the best other state lies 11.7 meV per Cr higher. The gap depends on that small lead: on the k-points of the final runs in PBE+D3, the opposed order at +11.7 meV per Cr has a gap of about 0.4 eV, where this one has none. The list leaves out further states, from +58 up.", "Band gap (PBE+D3): none, as the valence and conduction bands overlap, by at least 0.05 eV. The density of states at the Fermi level, averaged over about 0.1 eV, is 0.03 per eV per atom. Its spin polarisation is 57%, in favour of the majority spin. It only just counts as a half-metal: the majority spin has a gap of 0.45 eV, with the Fermi level 0.11 eV above the gap's lower edge. But the average reaches an edge of that gap, so the polarisation isn't a half-metal's 100% in the other spin, and the crystal may only be near one."], "on_the_method": {"caveats": ["D3's coefficients for Cr aren't steady in this crystal. As its lengths go from 85% to 102%, their change moves D3's energy by 107 meV per atom, by the program s-dftd3. In our tests of HSE06+D3, crystals in which it moved by over 8 meV per atom typically came out 2% larger in volume than in r²SCAN+rVV10, and others 3% smaller. So this cell and its energy may be false.", "D3's coefficients change steeply with this crystal's size, which may have given it a false cell, energy, modulus or magnetic order."]}}, "run_times": {"this_calculation": ["PBE+D3 single point, 7 runs (14 atoms): from 11 s (5×5×5 k-mesh, spin-polarised, light settings) to 3.6 min (8×8×8 k-mesh, spin-polarised) on 4 vCPUs, summing to 8.1 min.", "PBE+D3 single point, 4 runs (28 atoms, spin-polarised): from 12 s (64 k-points, light settings) to 48 s (256 k-points) on 16 vCPUs, summing to 1.7 min.", "PBE+D3 relaxation, 2 runs (spin-polarised): 10 s (14 atoms, 5×5×5 k-mesh, 5 steps) and 18 s (28 atoms, 32 k-points, 4 steps) on 16 vCPUs (AMD EPYC).", "PBE+D3 single point with band energies, 5 runs (14 atoms, 8×8×8 k-mesh, spin-polarised): from 11 s (bands at 47 k-points) to 19 s (bands at 109 k-points) on 16 vCPUs, summing to 75 s.", "s-dftd3, D3 dispersion energies at several volumes (14 atoms): 1 s on 4 vCPUs (AMD EPYC).", "Together these used 87 vCPU-minutes."]}}